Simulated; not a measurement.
{"formula": "La2Ni2SbP", "space_group": "P-6m2", "property": "orbital make-up of the electronic states", "method": {"name": "r²SCAN, with Löwdin's projections of the states", "program": "our DFT code", "known_error": "In our tests on 61 crystals, our DFT code and VASP agreed within 0.05 eV on a centre and 1 point on a share nine times in ten, but another choice of orbitals often changes a share by 10 to 60% of itself, and typically moves a centre by 0.1 eV, or by 0.3 for an early metal's d and 0.7 for a metal's p."}, "notes": ["Our DFT code projects the states on free atoms' orbitals, made orthogonal by Löwdin's method, and our own script averages over energy, so counts and shares are approximate.", "A shell's centre is the mean energy of the middle 80% of its filled states, over all its element's atoms, and its marks are the means around their 10% and 90% points. Its count includes its share of the bonds, so a formally empty shell has one too.", "Energies are from the Fermi level, and states are counted down to −12 eV, or −17 for La 5d, Sb 5s, Sb 5p and P 3p. A shell may have gaps between its marks, so its centre is a mean and needn't be a level. Weight in a distant band can pull a mark far out, and the centre too.", "Densities of states are of both spins, and are converged to about 5%, except beside narrow peaks and in dips. Those at the Fermi level are averaged over about 0.1 eV, so beside a steep edge they take in its tail.", "The rest of the states lies in shells that aren't named, such as most elements' outer s, or in no orbital, as between the atoms. Most metals' empty p shells aren't projected on, so their neighbours' counts and shares take in part of that weight.", "The d shell of La is wide enough to take in part of the neighbours' states, so its weight in the filled states and at the Fermi level can be too high.", "The f shell of La is empty in the free atom, so its count is mixed in from other states, and its weight in the filled states and at the Fermi level depends much on the projection.", "These states are calculated without spin–orbit coupling, which would split Sb 5p."], "values": {"filled_shells": {"La 5d": {"electrons_per_atom": 2.1, "centre_eV": -2.69, "lower_mark_eV": null, "upper_mark_eV": -0.6}, "La 4f": {"electrons_per_atom": 0.2, "centre_eV": -1.88, "lower_mark_eV": -4.7, "upper_mark_eV": -0.5}, "Ni 3d": {"electrons_per_atom": 8.9, "centre_eV": -1.78, "lower_mark_eV": -3.2, "upper_mark_eV": -0.9}, "Sb 5s": {"electrons_per_atom": 1.5, "centre_eV": -9.87, "lower_mark_eV": -10.3, "upper_mark_eV": -7.8}, "Sb 5p": {"electrons_per_atom": 3.7, "centre_eV": -3.14, "lower_mark_eV": -4.8, "upper_mark_eV": -0.8}, "P 3p": {"electrons_per_atom": 3.8, "centre_eV": -3.5, "lower_mark_eV": -5.0, "upper_mark_eV": -1.2}}, "states_at_the_fermi_level_per_eV_per_atom": 0.45, "mean_states_per_eV_per_atom_in_ranges_from_the_fermi_level": {"−1.5 to 0 eV": 0.93, "−0.3 to 0 eV": 0.29, "0 to 0.3 eV": 0.72, "0 to 1.5 eV": 0.5}, "shares_at_the_fermi_level_percent": {"La 5d": 55, "Ni 3d": 18, "Sb 5p": 7, "La 4f": 4, "P 3p": 4, "the rest": 12}, "states_at_the_fermi_level_per_eV_per_atom_of_its_element": {"La 5d": 0.76, "La 4f": 0.048, "Ni 3d": 0.25, "Sb 5s": 0.005, "Sb 5p": 0.2, "P 3p": 0.096}}, "structure": {"cell": {"a": 4.204, "c": 8.474}, "sites": [["La", "2g", 0, 0, 0.2314], ["Ni", "1c", "1/3", "2/3", 0], ["Ni", "1f", "2/3", "1/3", 0.5], ["Sb", "1d", "1/3", "2/3", 0.5], ["P", "1e", "2/3", "1/3", 0]], "relaxed_in": "r²SCAN", "starting_structure": "a calculated one from the Open Quantum Materials Database"}, "ground_state": {"method": "r²SCAN", "program": "our DFT code", "energy_above_hull_meV_per_atom": 77, "magnetic_order": "none"}, "notes_on_the_results": {"notes": ["Part of La 5d lies far down, among the s bands, which pull its lower mark down to −7.7 eV, so that isn't given as a value.", "Within 1.5 eV of the Fermi level the density of states, per eV and atom and averaged over about 0.1 eV, is highest (2.22) at the lower end of that range. Within 1.5 eV of the Fermi level it is lowest (0.17) at +1.20 eV."]}, "run_times": {"this_property": ["Our DFT code, r²SCAN single point with density of states (6 atoms, 500 k-points, 2,592-point k-mesh for the density of states): 56 s on 4 vCPUs (AMD EPYC)."]}}